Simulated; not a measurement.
{"formula": "Y2Pt2Al", "space_group": "Immm", "property": "electric field gradients and quadrupole couplings", "method": {"name": "r²SCAN", "program": "dft", "known_error": "These runs use's own PAW data, which differ from the ground state's."}, "notes": ["The gradients are for atoms at rest. Vzz is the tensor's principal value of largest size. A coupling is the size of eQVzz/h, for the isotope's tabulated quadrupole moment Q (Stone, IAEA, INDC(NDS)-0833, 2021).", "Spin–orbit coupling is left out, which can move the gradients at and beside Pt. In our tests it moved some heavy elements' by next to nothing, and Bi's in Bi₂Se₃ by over half.", "We haven't compared a gradient at Pt with measurement, so the known error doesn't cover it."], "caution": "Some of these results are doubtful; see the notes after them.", "values": {"sites": {"Y": {"Vzz_1e21_V_per_m2": -4.84, "asymmetry": 0.67}, "Pt": {"Vzz_1e21_V_per_m2": 29.3, "asymmetry": 0.54, "Vzz_axis": "along c"}, "Al": {"Vzz_1e21_V_per_m2": 2.54, "asymmetry": 0.78, "isotope": "27Al", "quadrupole_coupling_size_MHz": 9.0, "highest_NQR_line_MHz": 2.47}}}, "structure": {"cell": {"a": 4.257, "b": 5.65, "c": 8.638}, "sites": [["Y", "4i", 0, 0, 0.3014], ["Pt", "4g", 0, 0.2582, 0], ["Al", "2b", 0, 0.5, 0.5]], "relaxed_in": "r²SCAN", "starting_structure": "a calculated one from the Alexandria database"}, "ground_state": {"method": "r²SCAN", "program": "dft", "energy_above_hull_meV_per_atom": 62, "magnetic_order": "none"}, "notes_on_the_results": {"notes": ["By Löwdin's projections in the DFT code, Pt's d orbitals hold 9.01 electrons, and dxy + dx²−y² − (dxz + dyz)/2 − dz² is −0.07, with z along the axis of Vzz. These counts move charge from anions to cations, so they compare only between sites with like neighbours, and to about 0.03 electron. A positive imbalance makes Vzz more positive, but uneven p orbitals, which aren't counted, often outweigh it.", "The gradient at Pt is what is left of large parts that cancel.", "At Y and Al, a coarser mesh of k-points may change the gradient by up to a quarter, or by 0.04 × 10²¹ V/m² where it is small."]}, "run_times": {"this_property": ["r²SCAN single point with electric field gradients (5 atoms, 4,000 k-points): 56 s on 4 vCPUs (Intel Xeon).", "r²SCAN single point with electric field gradients on a coarser k-mesh as a check (5 atoms, 1,944 k-points): 51 s on 4 vCPUs (Intel Xeon).", "r²SCAN single point (5 atoms, 864 k-points): 32 s on 4 vCPUs (Intel Xeon).", "Together these used 9.3 vCPU-minutes."]}}